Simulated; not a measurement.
{"formula": "TaSe2", "space_group": "R3m", "property": "one free layer's structure and bands, and the energy to peel it off the crystal", "of": {"layer": "kind 2 of 2"}, "method": {"name": "r²SCAN+rVV10", "program": "dft", "known_error": "Layers with moments or a Hubbard U are all but untested against measurement, and in our tests of r²SCAN+rVV10 on others its exfoliation energies lay within the wide scatter of measurements for three crystals and 35% under the one measurement for a fourth, and of gapless layers only graphene has been compared, whose work function it put 0.3 eV too low."}, "notes": ["The layer's values leave out spin–orbit coupling.", "The free layer keeps the order of spins that it has within the crystal, and no other was tried.", "r²SCAN can give a metal moments that the real one lacks, so the layer's may be false, and so may the bands that it has with them.", "The crystal has layers of more than one kind, which stay unlike when they are free, so the energies and the spacing are their means.", "The shortest contact between the crystal's layers is Se–Se.", "The layer was relaxed with about 14 Å of vacuum between its images, keeping its symmetry, and wasn't tested for distortions or unstable vibrations. Its cell is converged to about 0.3% by its stress, with any steps made between relaxations in fixed cells.", "The space group and the ground state are the bulk crystal's, as are the sizes of the errors in the later notes, though their warnings about the method hold for the layer too."], "caution": "The crystal's structure or ground state is in some doubt; see the notes after the results.", "structure": {"free_layer": {"layer_group_in_its_standard_setting": "p-6m2", "cell": {"a": 3.458, "b": 3.458, "gamma": 120.0}, "columns": ["element", "x", "y", "height_Å", "moment_within_its_sphere_μB"], "atoms": [["Ta", 0.0, 0.0, 0.0, 0.41], ["Se", 0.6667, 0.3333, -1.665, 0.01], ["Se", 0.6667, 0.3333, 1.665, 0.01]], "relaxed_in": "r²SCAN+rVV10"}, "bulk_crystal": {"cell": {"a": 3.469, "c": 38.144}, "sites": [["Ta", "3a", 0, 0, 0], ["Ta", "3a", 0, 0, 0.1662], ["Se", "3a", 0, 0, 0.2903], ["Se", "3a", 0, 0, 0.4561], ["Se", "3a", 0, 0, 0.543], ["Se", "3a", 0, 0, 0.7097]], "relaxed_in": "r²SCAN+rVV10", "starting_structure": "a calculated one from the Materials Project"}}, "values": {"exfoliation_energy_meV_per_Å2": 24.4, "exfoliation_energy_meV_per_atom": 85, "layer_band_gap_eV": 0.0, "layer_states_at_fermi_level_per_eV_per_atom": 0.46, "layer_work_function_eV": 5.46, "layer_magnetic_order": "ferromagnetic", "layer_net_moment_μB_per_formula_unit": 0.81, "layer_thickness_between_outermost_nuclei_Å": 3.33, "layer_strain_when_freed_percent": -0.3, "layer_spacing_in_the_crystal_Å": 6.36, "shortest_contact_between_layers_Å": 3.64}, "ground_state": {"method": "r²SCAN+rVV10", "program": "dft", "energy_above_hull_meV_per_atom": 9, "magnetic_order": "ferromagnetic"}, "notes_on_the_results": {"notes": ["The remaining notes are on the crystal's structure and ground state.", "The crystal lies 9 meV per atom above another structure of this formula, a measured one (COD 2310532) in space group P6_3/mmc.", "DFT often gives a metal weak moments that the real one lacks, so this one's may not be real.", "The ground state leaves out spin–orbit coupling, which is strong on Ta, and can change or remove the moments, and with them the order and any gap."]}, "run_times": {"this_property": ["r²SCAN+rVV10 single point, 9 runs (6 atoms, 1,536 k-points, spin-polarised): 2.0 to 3.4 min each on 16 vCPUs (AMD EPYC), summing to 25 min.", "r²SCAN+rVV10 single point, 6 runs (3 atoms, 256 k-points, cell with vacuum): from 14 s to 1.9 min (spin-polarised) on 4 vCPUs, summing to 5.9 min.", "r²SCAN+rVV10 relaxation in a fixed cell, 6 runs (3 atoms, 256 k-points, cell with vacuum): from 28 s (3 steps) to 3.2 min (spin-polarised, 3 steps) on 4 vCPUs, summing to 7.3 min.", "r²SCAN+rVV10 single point with band energies, 3 runs (3 atoms, 256 k-points, cell with vacuum): from 12 s (bands at 168 k-points) to 48 s (bands at 16 k-points, spin-polarised) on 4 vCPUs (Intel Xeon), summing to 1.7 min.", "r²SCAN+rVV10 single point with band energies (3 atoms, 256 k-points, bands at 135 k-points, spin-polarised, cell with vacuum): 25 s on 16 vCPUs (AMD EPYC).", "Together these used 7.8 vCPU-hours."]}}